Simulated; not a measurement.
{"material": "amorphous Sb₂₄S₂₈Te₂₆Se₂₂", "family": "infrared chalcogenide glasses", "design": {"base": "S", "second": "Te", "second_percent": 26, "third": "Sb", "third_percent": 24, "fourth": "Se", "fourth_percent": 22}, "nominal_atomic_percent": {"S": 28.0, "Sb": 24.0, "Se": 22.0, "Te": 26.0}, "method": "One cell of this glass. A learned potential (a NEP) made a melt of about 100 atoms at 1400 K. The DFT code then cooled it on r²SCAN+rVV10's own forces, from 1200 to 300 K at 14 K/ps under 0.3 GPa, at Γ, with large-core PAW datasets, a cutoff of 300 eV, a smearing of 0.15 eV, steps of 7 fs and a loose convergence of the electrons. It then relaxed the atoms and the volume at 0 K, with its usual datasets. One cell's values scatter about the glass's. The load was chosen to bring six trial glasses near their measured densities when a learned potential cooled them. So fast a quench leaves more disorder than a real glass has, and the composition may really crystallise or unmix. The DFT code calculated the cells in r²SCAN+rVV10 at Γ, without spin. A cell counts as relaxed if no force is over 0.15 eV/Å. A learned potential proposes how the ions follow a strain or a field, and directions in which it slides are pinned. That can leave one cell's modulus a fifth too high. The moduli are Voigt's averages, an upper bound. Neighbours are counted within 0.4 Å of the sum of their covalent radii but not across four-membered rings, and their means are over the atoms. The mean bond length averages each kind of bond's median. The formation energy is from the elements' crystals, in the same build and at the same cutoff but on their own k-meshes, with no correction. The electrons' responses are plain r²SCAN's. ε∞ and the Born charges are by perturbation theory, on a shifted 2×2×2 mesh. The spectrum is the DFT code's, of independent electrons on a 2×2×2 mesh, with the empty bands raised by HSE06's shift. Tauc's line is fitted where α is 100,000 to 400,000 per cm. The index is at 1550 nm, from that spectrum alone. The index leaves out the defects' absorption, below the Tauc gap or under 0.25 eV in r²SCAN. From that cut up to the foot of the range of Tauc's fit, or to 0.2 eV above the cut if that is higher, ε₂ is capped by a curve of Tauc's form, (1 − cut/E)², which is scaled to meet the spectrum there, so that ε₂ falls to zero with no step. That shape is a choice. The cut, and the share of ε₂ that the cap keeps, are the whole glass's. A nearly gapless cell's index can be a fifth from the others'.", "check_against_measurements": "None of these values has been checked against measurements.", "atoms_in_the_cell": {"S": 28, "Sb": 24, "Se": 22, "Te": 26}, "density_g_per_cm3": 4.764, "youngs_modulus_gpa": null, "mean_coordination": 2.38, "mean_bond_length_angstrom": 2.575, "formation_energy_ev_per_atom": -0.066, "static_dielectric_constant": 25.27, "refractive_index": 3.261, "tauc_gap_ev": 1.263, "bulk_modulus_gpa": null, "shear_modulus_gpa": null, "electronic_dielectric_constant": 10.639, "hse06_gap_between_levels_at_gamma_ev": 1.34, "failures": [], "structure_relaxed_by_dft": {"cubic_cell_side_angstrom": 14.57, "positions_angstrom": {"S": [[3.698, 10.746, 7.586], [14.517, 1.937, 8.058], [11.882, 1.1, 4.992], [4.539, 5.303, 14.03], [12.716, 8.622, 4.636], [12.408, 7.48, 9.667], [1.887, 6.478, 2.177], [3.964, 8.778, 1.17], [13.058, 3.921, 10.091], [8.173, 0.283, 4.36], [2.604, 9.068, 10.314], [7.997, 10.84, 7.552], [1.951, 7.734, 13.373], [6.08, 13.453, 6.778], [4.225, 12.685, 10.39], [9.938, 10.645, 10.586], [13.612, 5.78, 0.254], [0.91, 8.271, 7.438], [12.963, 12.626, 10.5], [10.031, 3.395, 11.607], [12.918, 8.108, 2.634], [1.402, 12.976, 4.302], [0.204, 12.489, 1.211], [9.932, 13.851, 8.874], [10.068, 6.468, 4.315], [2.148, 4.558, 11.321], [1.822, 11.221, 12.66], [13.212, 5.456, 6.902]], "Sb": [[0.905, 7.175, 5.236], [14.317, 5.386, 2.647], [14.308, 5.863, 9.113], [11.103, 6.274, 2.12], [8.552, 8.371, 4.174], [0.581, 0.459, 6.075], [11.932, 4.992, 11.926], [8.165, 12.123, 9.709], [1.94, 13.978, 2.113], [13.895, 10.925, 4.408], [10.101, 2.229, 13.75], [11.299, 6.901, 7.572], [2.261, 11.458, 9.542], [6.46, 1.163, 5.867], [8.836, 2.38, 3.281], [3.33, 8.373, 8.102], [11.043, 12.302, 11.981], [3.837, 12.685, 12.813], [2.112, 5.201, 13.696], [12.793, 0.55, 10.39], [0.112, 12.905, 13.348], [7.495, 5.197, 12.048], [6.061, 13.154, 1.641], [1.463, 8.801, 1.494]], "Se": [[12.275, 10.809, 13.82], [14.309, 11.207, 6.993], [3.111, 5.804, 5.78], [2.586, 14.229, 7.549], [13.373, 13.359, 7.092], [3.928, 2.634, 1.207], [6.868, 3.854, 4.006], [8.361, 0.408, 12.834], [5.196, 6.684, 12.412], [1.727, 9.487, 4.15], [7.197, 11.286, 3.136], [3.621, 3.04, 8.449], [7.306, 7.668, 1.935], [12.629, 8.468, 13.603], [3.712, 12.1, 1.518], [4.368, 0.561, 4.126], [9.637, 5.223, 8.638], [6.383, 0.723, 9.556], [9.662, 7.883, 0.788], [1.229, 3.224, 3.187], [12.355, 0.766, 13.001], [6.973, 7.188, 6.007]], "Te": [[0.026, 8.179, 11.961], [7.919, 4.846, 6.426], [8.008, 7.534, 9.675], [13.188, 3.402, 14.011], [9.158, 7.435, 12.208], [5.854, 9.757, 13.172], [1.556, 3.791, 7.162], [7.278, 12.128, 13.788], [3.922, 13.133, 5.617], [1.006, 1.048, 10.354], [4.226, 4.972, 10.1], [10.191, 10.26, 6.841], [10.968, 12.175, 5.01], [6.303, 1.661, 11.98], [6.316, 2.102, 0.66], [7.844, 4.434, 0.252], [5.49, 10.193, 4.61], [4.847, 7.824, 3.174], [10.699, 3.233, 5.268], [2.038, 0.492, 13.159], [3.635, 4.05, 3.56], [10.538, 13.837, 1.601], [6.192, 9.688, 10.426], [10.809, 11.19, 2.357], [12.648, 0.633, 2.754], [8.604, 1.255, 8.422]]}}, "notes_on_the_results": {"why_null": "Values of youngs_modulus_gpa, bulk_modulus_gpa and shear_modulus_gpa that aren't known to be sound are left out."}, "run_times": ["melt and quench on a learned NEP in LAMMPS, and an anneal on PET-MAD-S 1.6, of which only 4 hot melts are used here, 6 runs (100 atoms): 879 to 1,365 s each on 4 vCPUs (AMD EPYC).", "r²SCAN+rVV10 dynamics in the DFT code, for one of a quench's four stages, 16 runs (100 atoms): 274 to 448 s each on one H100.", "r²SCAN+rVV10 relaxation, 4 runs (100 atoms): 95 to 429 s each on 8 vCPUs (AMD EPYC, Intel Xeon).", "r²SCAN optical spectrum and HSE06 levels in the DFT code, 4 runs (100 atoms): 304 to 471 s each on 16 vCPUs (Intel Xeon).", "r²SCAN+rVV10 elastic constants in the DFT code, with the ions' moves proposed by the learned potential PET-MAD-S 1.6, 4 runs (100 atoms): 292 to 621 s each on 16 vCPUs (AMD EPYC, Intel Xeon).", "r²SCAN response to a field in the DFT code, 4 runs (100 atoms): 24 to 26 s each on one H100.", "r²SCAN+rVV10 force constants in the DFT code, along moves proposed by the learned potential PET-MAD-S 1.6, 4 runs (100 atoms): 129 to 336 s each on 16 vCPUs (AMD EPYC, Intel Xeon)."]}